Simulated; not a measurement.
{"formula": "FeAsS", "space_group": "P2_1/c", "property": "Seebeck coefficient against doping and temperature", "of": {"carriers": "electrons"}, "method": {"name": "Boltzmann equation at a constant relaxation time, on r²SCAN's bands with spin–orbit coupling", "program": "The DFT code and BoltzTraP2 26.3.1", "known_error": "In our tests on 18 doped crystals with gaps under 1 eV in r²SCAN, it missed 76 measured coefficients by 24 μV/K in the median, and nine in ten by under 100."}, "notes": ["BoltzTraP2 interpolated the bands from 299 k-points that symmetry leaves distinct, and misses further points near the edges by about 1 meV.", "Each mass is that of one parabolic band with as many electrons and the same conductivity or Seebeck coefficient. Those are of the electrons alone, and count the undoped crystal's own among them.", "The values without an axis are for grains of all orientations side by side. In so low a symmetry the axes are the conductivity's principal ones, which are found anew at each doping and temperature.", "While one sign of carrier conducts, the coefficient depends on how the relaxation time changes with energy, and not on its length. The second set of values has scattering in proportion to the density of states, which in doped crystals missed measurements by more, nearly always falling short, and sometimes had the wrong sign.", "Doping only moves the Fermi level in the static crystal's bands, which is crude at 10²¹ per cm³. Phonon drag and polarons are left out, and whether the crystal can be so doped or so heated isn't calculated."], "caution": "Some of these results are doubtful; see the notes after them.", "structure": {"cell": {"a": 5.697, "b": 5.643, "c": 5.714, "beta": 111.72}, "sites": [["Fe", "4e", 0.2126, 0.0087, 0.2038], ["As", "4e", 0.3527, 0.6304, 0.1288], ["S", "4e", 0.1523, 0.1304, 0.8225]], "relaxed_in": "r²SCAN", "starting_structure": "a measured one from the Crystallography Open Database"}, "values": {"net_doping_per_cm3": [1e+18, 1e+19, 1e+20, 1e+21], "seebeck_coefficient_microvolt_per_K": {"300 K": [-631, -433, -243, -106], "600 K": [-621, -555, -361, -189], "900 K": [-152, -336, -417, -237]}, "seebeck_coefficient_with_scattering_by_density_of_states_microvolt_per_K": {"300 K": [-563, -366, -178, -42], "600 K": [-628, -468, -274, -109], "900 K": [-358, -419, -343, -169]}, "seebeck_coefficient_by_axis_microvolt_per_K": {"best conducting": {"300 K": [-616, -419, -228, -104], "600 K": [-646, -540, -349, -202], "900 K": [-212, -382, -432, -248]}, "second": {"300 K": [-644, -446, -256, -105], "600 K": [-672, -572, -375, -178], "900 K": [61, -436, -412, -232]}, "third": {"300 K": [-639, -441, -250, -108], "600 K": [-522, -552, -360, -182], "900 K": [-328, -171, -401, -226]}}, "conductivity_over_relaxation_time_1e18_per_ohm_m_s": {"300 K": [0.0095, 0.095, 0.93, 8.1], "600 K": [0.0098, 0.083, 0.82, 7.7], "900 K": [0.12, 0.15, 0.76, 7.2]}, "conductivity_over_relaxation_time_by_axis_1e18_per_ohm_m_s": {"best conducting": {"300 K": [0.012, 0.12, 1.2, 9.1], "600 K": [0.011, 0.094, 0.92, 9.0], "900 K": [0.13, 0.17, 0.9, 8.8]}, "second": {"300 K": [0.0091, 0.091, 0.91, 8.6], "600 K": [0.011, 0.09, 0.9, 8.1], "900 K": [0.12, 0.14, 0.8, 7.5]}, "third": {"300 K": [0.0071, 0.071, 0.71, 6.5], "600 K": [0.0082, 0.065, 0.64, 6.1], "900 K": [0.11, 0.13, 0.58, 5.4]}}, "undoped_seebeck_coefficient_microvolt_per_K": {"600 K": -71, "900 K": -126}, "undoped_seebeck_coefficient_with_scattering_by_density_of_states_microvolt_per_K": {"600 K": -493, "900 K": -347}, "undoped_seebeck_coefficient_by_axis_microvolt_per_K": {"best conducting": {"600 K": 211, "900 K": -186}, "second": {"600 K": -100, "900 K": 89}, "third": {"600 K": -396, "900 K": -309}}, "undoped_conductivity_over_relaxation_time_1e18_per_ohm_m_s": {"600 K": 0.0051, "900 K": 0.12}, "undoped_conductivity_over_relaxation_time_by_axis_1e18_per_ohm_m_s": {"best conducting": {"600 K": 0.0055, "900 K": 0.13}, "second": {"600 K": 0.0054, "900 K": 0.12}, "third": {"600 K": 0.0043, "900 K": 0.1}}, "undoped_carriers_of_each_sign_per_cm3": {"600 K": 3.4e+17, "900 K": 9.8e+18}, "fermi_level_above_the_conduction_band_bottom_eV": {"300 K": [-0.12, -0.06, 0.0, 0.11], "600 K": [-0.31, -0.19, -0.07, 0.07], "900 K": [-0.35, -0.32, -0.17, 0.03]}, "conductivity_mass_in_electron_masses": {"300 K": [3.0, 3.0, 3.0, 3.5], "600 K": [3.4, 3.4, 3.4, 3.7], "900 K": [3.7, 3.7, 3.8, 3.9]}, "seebeck_mass_in_electron_masses": {"300 K": [2.9, 2.9, 3.0, 3.8], "600 K": [3.8, 3.8, 3.8, 4.3], "900 K": [4.2, 4.2, 4.2, 4.4]}, "highest_power_factor_over_relaxation_time_1e10_W_per_m_K2_s": {"300 K": 9.0, "600 K": 27, "900 K": 41}, "doping_at_that_power_factor_per_cm3": {"300 K": 1e+21, "600 K": 1e+21, "900 K": 1e+21}, "seebeck_coefficient_at_that_power_factor_microvolt_per_K": {"300 K": -106, "600 K": -189, "900 K": -237}, "gap_of_these_bands_eV": 0.82}, "ground_state": {"method": "r²SCAN", "program": "dft", "energy_above_hull_meV_per_atom": 5, "magnetic_order": "none"}, "notes_on_the_results": {"notes": ["The undoped crystal's own electrons and holes change the coefficient by 10 μV/K or more up to 10¹⁸ per cm³ at 600 K and up to 10¹⁹ at 900 K, and the second set's often at heavier doping and lower temperature too. Those values hang on the gap, and on giving electrons and holes the same relaxation time. r²SCAN usually makes a gap too narrow.", "The bands have a gap of 0.82 eV, against a gap of 0.83 eV without spin–orbit coupling.", "Within 0.3 eV of their bottom, the conduction bands have minima at Γ (one valley) and at a point near k = (0.18, 0.5, 0.22) (2 valleys, 0.24 eV higher). Here k is in the reciprocal axes of the conventional cell. Valleys with a barrier of under 15 meV between them count as one.", "The undoped values hang on the gap, and the coefficient above all on the assumption that electrons and holes have the same relaxation time. At 300 K the gap is too wide for the sums to give them.", "The highest power factor is sought among the dopings of 10¹⁷ to 10²¹ per cm³ that give the coefficient the carriers' own sign, and leave the Fermi level within 0.5 eV of the gap. At 300, 600 and 900 K it is still rising at one of those limits.", "The remaining notes are on the crystal's structure and ground state.", "At its size, the gap in r²SCAN is typically 20 to 40% too narrow, by our tests, and can be under half the real one."]}, "run_times": {"this_property": ["r²SCAN+SOC single point with band energies, 3 runs (12 atoms, 5×5×5 k-mesh): from 19 s (bands at 16 k-points) to 73 s (bands at 246 k-points) on 16 vCPUs (AMD EPYC), summing to 1.9 min.", "BoltzTraP2, band interpolation and Boltzmann transport (12 atoms, 17 bands, 299 irreducible k-points): 8 s on 4 vCPUs (Intel Xeon).", "BoltzTraP2, band interpolation and search for valleys (12 atoms, 17 bands, 299 irreducible k-points): 3 s on 4 vCPUs (Intel Xeon).", "Together these used 32 vCPU-minutes."]}}